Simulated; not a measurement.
{"formula": "SrV2F12", "space_group": "P-4m2", "property": "piezoelectric response", "method": {"name": "r²SCAN+rVV10, from the Berry phases and stresses of strained cells, the Born charges and the vibrations at Γ, at 0 K, with the response to a field in r²SCAN", "program": "dft", "known_error": "In our tests of r²SCAN on three crystals like wurtzite, d₃₃ was 2 to 20% from the measured one, and a soft crystal's coefficients, or those whose electrons' and atoms' parts largely cancel, can be much further off."}, "notes": ["The remaining notes are on the crystal's structure and ground state.", "The gap of a halide in r²SCAN+rVV10 is typically 25 to 35% too narrow, by our tests."], "caution": "The crystal's structure or ground state is in some doubt; see the notes after the results.", "structure": {"cell": {"a": 5.224, "c": 8.033}, "sites": [["Sr", "1a", 0, 0, 0], ["V", "2g", 0, 0.5, 0.2717], ["F", "2g", 0, 0.5, 0.033], ["F", "2g", 0, 0.5, 0.4843], ["F", "8l", 0.2343, 0.2582, 0.2469]], "relaxed_in": "r²SCAN+rVV10", "starting_structure": "a calculated one, made by putting other elements into a structure from the Materials Project or the Crystallography Open Database and relaxing it with the learned potential PET-OMat"}, "values": {"largest_longitudinal_e_C_per_m2": null, "largest_longitudinal_d_pC_per_N": null, "largest_shear_d_pC_per_N": null, "size_of_hydrostatic_d_pC_per_N": null, "largest_longitudinal_g_mV_m_per_N": null, "largest_thickness_coupling_k2_percent": null, "largest_shear_thickness_coupling_k2_percent": null, "largest_clamped_film_e31f_C_per_m2": null, "largest_harvesting_figure_GPa": null, "e_C_per_m2": null, "d_pC_per_N": null}, "ground_state": {"method": "r²SCAN+rVV10", "program": "dft", "energy_above_hull_meV_per_atom": 55, "magnetic_order": "none"}, "notes_on_the_results": {"notes": ["No reliable coefficients were found. A vibration at Γ is imaginary, at 52i cm⁻¹, so in r²SCAN+rVV10 the crystal would distort, unless zero-point motion or heat holds it. The response to a strain is given only at a minimum. That vibration's kinetic energy is 100% F. Moving the atoms along the vibration at 52i cm⁻¹ would lower the space group to P-4.", "The remaining notes are on the crystal's structure and ground state.", "The crystal lies 55 meV per atom above another structure of this formula, one built by analogy with a form of MgCr₂F₁₂, in space group P-1."]}, "run_times": {"this_property": ["r²SCAN+rVV10 finite-difference Γ-point phonons with their ground state (15 atoms, 36 k-points): 36 s on 16 vCPUs (AMD EPYC).", "r²SCAN DFPT permittivity and Born charges with their ground state (15 atoms, 36 k-points, further k-points of its own for the field's response): 30 s on 4 vCPUs (AMD EPYC).", "Together these used 12 vCPU-minutes."]}}